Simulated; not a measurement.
{"formula": "Bi2TeS2", "space_group": "R3m", "property": "self-trapping of a carrier as a small polaron", "of": {"carrier": "hole"}, "method": {"name": "r²SCAN+rVV10 supercell at one k-point, searched from several distortions in PBEsol, with the carrier's self-interaction avoided by taking its energy from an orbital of the distorted, neutral cell and its forces from a run with a twentieth of it", "program": "VASP 6.6.1, with our DFT code for the permittivities", "known_error": "In 34 cases in oxides and halides, of which only three were free holes, it agreed with measurement on whether a carrier traps itself."}, "notes": ["Only a few of the crystal's bonds and sites were distorted, so a trap elsewhere isn't ruled out.", "The values leave out spin–orbit coupling.", "The remaining notes are on the crystal's structure and ground state.", "The ground state's two gaps alone don't show whether spin–orbit coupling has inverted the bands.", "Without spin–orbit coupling, the gap in r²SCAN+rVV10 of a compound of Pb, Bi or Po can be far wider than the real one, as it is in PbTe and Bi₂Te₃.", "With spin–orbit coupling a gap in r²SCAN+rVV10 is usually too narrow, unless the bands are inverted, so it needn't be nearer the real one than the gap without."], "structure": {"cell": {"a": 4.135, "c": 29.173}, "sites": [["Bi", "3a", 0, 0, 0], ["Bi", "3a", 0, 0, 0.2097], ["Te", "3a", 0, 0, 0.3957], ["S", "3a", 0, 0, 0.6035], ["S", "3a", 0, 0, 0.829]], "relaxed_in": "r²SCAN+rVV10", "starting_structure": "a calculated one, made by putting other elements into a structure from the Materials Project or the Crystallography Open Database and relaxing it with the learned potential PET-OMat"}, "values": {"trapping_energy_eV": 0.0}, "ground_state": {"method": "r²SCAN+rVV10", "program": "our DFT code", "energy_above_hull_meV_per_atom": 21, "magnetic_order": "none"}, "notes_on_the_results": {"notes": ["The supercell has 50 atoms, and its images lie 10.9 Å apart. In that cell, at one mean-value k-point, away from Γ, VASP relaxed six starting distortions with PBEsol, in which none bound the hole, and then the likeliest of them with r²SCAN+rVV10. In r²SCAN+rVV10, at that k-point, the undistorted cell's highest filled orbital is 35% on S, 32% on Te and 32% on Bi, counting only what lies within spheres about the atoms.", "No self-trapped hole was found. From the likeliest starting structure it spread too far to count as localised in both functionals, even when the forces that it exerts on the atoms were artificially increased. So the trapping energy is given as 0. A large polaron, wider than the cell, isn't ruled out.", "A starting distortion around a single atom was calculated for S, Te and Bi. A lower state may have been missed, since the starting structures covered one of the two sites of Bi."]}, "run_times": {"this_property": ["Our DFT code, r²SCAN single point, 2 runs (5 atoms): 4 s (100 k-points) and 9 s (338 k-points) on 4 vCPUs.", "Our DFT code, r²SCAN single point with band energies, 2 runs (5 atoms, 200 k-points): 5 s (bands at 7 k-points) and 20 s (bands at 104 k-points) on 4 vCPUs (Intel Xeon).", "Our DFT code, r²SCAN DFPT Γ-point phonons, permittivity and Born charges with their ground state (5 atoms, 200 k-points, 675-point k-mesh for the density and further k-points of its own for the field's response): 1.7 min on 4 vCPUs (AMD EPYC).", "pydefect, finite-size charge corrections: 3 s on 4 vCPUs (AMD EPYC)."]}}